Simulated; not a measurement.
{"formula": "BiGaRh2S6", "space_group": "P2_1/m", "property": "Seebeck coefficient against doping and temperature", "of": {"carriers": "holes"}, "method": {"name": "Boltzmann equation at a constant relaxation time, on HSE06's bands with spin–orbit coupling, as our own script fitted them to its levels and r²SCAN's", "program": "The DFT code and BoltzTraP2 26.3.1", "known_error": "In our tests on 16 doped crystals with gaps under 1 eV in r²SCAN, it missed 66 measured coefficients by 20 μV/K in the median, and nine in ten by under 70."}, "notes": ["BoltzTraP2 interpolated the bands from 194 k-points that symmetry leaves distinct, and misses further points near the edges by about 3 meV.", "Each mass is that of one parabolic band with as many holes and the same conductivity or Seebeck coefficient.", "The values without an axis are for grains of all orientations side by side. In so low a symmetry the axes are the conductivity's principal ones, which are found anew at each doping and temperature.", "While one sign of carrier conducts, the coefficient depends on how the relaxation time changes with energy, and not on its length. The second set of values has scattering in proportion to the density of states, which in doped crystals missed measurements by more, nearly always falling short, and sometimes had the wrong sign.", "The highest power factor is sought among the dopings of 10¹⁷ to 10²¹ per cm³ that give the coefficient the carriers' own sign, and leave the Fermi level within 0.5 eV of the gap.", "Doping only moves the Fermi level in the static crystal's bands, which is crude at 10²¹ per cm³. Phonon drag and polarons are left out, and whether the crystal can be so doped or so heated isn't calculated."], "caution": "The crystal's structure or ground state is in some doubt; see the notes after the results.", "structure": {"cell": {"a": 10.569, "b": 3.668, "c": 11.506, "beta": 116.11}, "sites": [["Bi", "2e", 0.097, 0.25, 0.3704], ["Ga", "2e", 0.6622, 0.25, 0.9172], ["Rh", "2e", 0.2508, 0.25, 0.7552], ["Rh", "2e", 0.4568, 0.25, 0.3543], ["S", "2e", 0.0492, 0.25, 0.7996], ["S", "2e", 0.2504, 0.25, 0.1447], ["S", "2e", 0.457, 0.25, 0.7223], ["S", "2e", 0.6343, 0.25, 0.5693], ["S", "2e", 0.6398, 0.25, 0.1034], ["S", "2e", 0.8554, 0.25, 0.3921]], "relaxed_in": "r²SCAN", "starting_structure": "a calculated one from the Open Quantum Materials Database"}, "values": {"net_doping_per_cm3": [1e+18, 1e+19, 1e+20, 1e+21], "seebeck_coefficient_microvolt_per_K": {"300 K": [588, 391, 202, 57], "600 K": [672, 474, 278, 100], "900 K": [715, 518, 321, 134]}, "seebeck_coefficient_with_scattering_by_density_of_states_microvolt_per_K": {"300 K": [516, 320, 146, 32], "600 K": [619, 422, 230, 72], "900 K": [672, 475, 280, 102]}, "seebeck_coefficient_by_axis_microvolt_per_K": {"best conducting": {"300 K": [572, 375, 186, 49], "600 K": [652, 454, 259, 74], "900 K": [687, 490, 292, 174]}, "second": {"300 K": [610, 413, 220, 70], "600 K": [698, 500, 304, 133], "900 K": [751, 555, 358, 93]}, "third": {"300 K": [615, 418, 227, 50], "600 K": [679, 480, 282, 87], "900 K": [707, 511, 312, 117]}}, "conductivity_over_relaxation_time_1e18_per_ohm_m_s": {"300 K": [0.021, 0.21, 2.0, 15], "600 K": [0.017, 0.17, 1.6, 13], "900 K": [0.014, 0.14, 1.4, 12]}, "conductivity_over_relaxation_time_by_axis_1e18_per_ohm_m_s": {"best conducting": {"300 K": [0.038, 0.38, 3.4, 21], "600 K": [0.026, 0.26, 2.5, 18], "900 K": [0.02, 0.2, 1.9, 16]}, "second": {"300 K": [0.018, 0.18, 1.8, 16], "600 K": [0.017, 0.17, 1.7, 16], "900 K": [0.017, 0.17, 1.7, 14]}, "third": {"300 K": [0.0077, 0.078, 0.79, 6.6], "600 K": [0.0072, 0.072, 0.71, 5.6], "900 K": [0.006, 0.06, 0.59, 4.8]}}, "undoped_seebeck_coefficient_microvolt_per_K": {"900 K": 85}, "undoped_seebeck_coefficient_with_scattering_by_density_of_states_microvolt_per_K": {"900 K": 256}, "undoped_seebeck_coefficient_by_axis_microvolt_per_K": {"best conducting": {"900 K": -86}, "second": {"900 K": 401}, "third": {"900 K": -85}}, "undoped_conductivity_over_relaxation_time_1e18_per_ohm_m_s": {"900 K": 0.00075}, "undoped_conductivity_over_relaxation_time_by_axis_1e18_per_ohm_m_s": {"best conducting": {"900 K": 0.0011}, "second": {"900 K": 0.00079}, "third": {"900 K": 0.00041}}, "undoped_carriers_of_each_sign_per_cm3": {"900 K": 2.9e+16}, "fermi_level_below_the_valence_band_top_eV": {"300 K": [-0.11, -0.05, 0.02, 0.15], "600 K": [-0.28, -0.16, -0.04, 0.13], "900 K": [-0.48, -0.3, -0.12, 0.11]}, "conductivity_mass_in_electron_masses": {"300 K": [1.3, 1.3, 1.4, 1.9], "600 K": [1.7, 1.7, 1.7, 2.2], "900 K": [2.0, 2.0, 2.0, 2.4]}, "seebeck_mass_in_electron_masses": {"300 K": [2.1, 2.1, 2.1, 1.9], "600 K": [2.0, 2.0, 2.0, 1.8], "900 K": [1.9, 1.9, 1.9, 1.7]}, "highest_power_factor_over_relaxation_time_1e10_W_per_m_K2_s": {"300 K": 8.7, "600 K": 17, "900 K": 23}, "doping_at_that_power_factor_per_cm3": {"300 K": 2e+20, "600 K": 4e+20, "900 K": 6e+20}, "seebeck_coefficient_at_that_power_factor_microvolt_per_K": {"300 K": 158, "600 K": 172, "900 K": 178}, "gap_of_these_bands_eV": 1.55}, "ground_state": {"method": "r²SCAN", "program": "dft", "energy_above_hull_meV_per_atom": 3, "magnetic_order": "none"}, "notes_on_the_results": {"notes": ["The bands are r²SCAN's, corrected by a fit to HSE06's own levels at 48 k-points. Near the edges the fit misses a point that is left out of it by about 13 meV, on average.", "The bands have a gap of 1.55 eV, against a gap of 0.82 eV in r²SCAN with spin–orbit coupling.", "Within 0.3 eV of their top, the valence bands have maxima at the zone-boundary point k = (0.5, 0, 0) (one valley), at the zone-boundary point k = (0.5, 0, 0) (one valley, 0.02 eV lower) and at the zone-boundary point k = (0, 0, 0.5) (one valley, 0.29 eV lower). Here k is in the reciprocal axes of the conventional cell. Near the valence band's top the fit misses one of HSE06's own levels by 35 meV, so a valley there may be only the fit's, and the holes' masses and coefficients may be well off. Valleys with a barrier of under 15 meV between them count as one.", "The undoped values hang on the gap, and the coefficient above all on the assumption that electrons and holes have the same relaxation time. At 900 K they hold only for a perfect crystal, since a real one's defects can outnumber so few carriers. At 300 and 600 K the gap is too wide for the sums to give them.", "The remaining notes are on the crystal's structure and ground state.", "Spin–orbit coupling narrows the gap in r²SCAN little, if at all. In our tests on such compounds of Pb, Bi or Po, that gap was typically 20 to 30% narrower than HSE06's, which may itself be too wide."]}, "run_times": {"this_property": ["r²SCAN+SOC single point with band energies, 8 runs (20 atoms, 48 k-points): from 14 s (bands at 5 k-points) to 1.7 min (bands at 56 k-points) on 16 vCPUs, summing to 7.7 min.", "Gaussian-process model of a hybrid's correction to the bands, 4 runs: 2 s each on 4 vCPUs (AMD EPYC), summing to 8 s.", "HSE06+SOC single point with band energies, 7 runs (20 atoms, 15 k-points, bands at 6 k-points, light settings): 53 s to 2.8 min each on 32 vCPUs, summing to 13 min.", "BoltzTraP2, band interpolation and Boltzmann transport (20 atoms, 16 bands, 194 irreducible k-points): 5 s on 4 vCPUs (AMD EPYC).", "BoltzTraP2, band interpolation and search for valleys (20 atoms, 16 bands, 194 irreducible k-points): 2 s on 4 vCPUs (AMD EPYC).", "Together these used 9.2 vCPU-hours."]}}